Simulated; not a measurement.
{"formula": "AuRuF6", "space_group": "C2/m", "property": "orbital make-up of the electronic states", "method": {"name": "r²SCAN+rVV10, with Löwdin's projections of the states", "program": "our DFT code", "known_error": "In our tests on 61 crystals, our DFT code and VASP agreed within 0.05 eV on a centre and 1 point on a share nine times in ten, but another choice of orbitals often changes a share by 10 to 60% of itself, and typically moves a centre by 0.1 eV, or by 0.3 for an early metal's d and 0.7 for a metal's p."}, "notes": ["Our DFT code projects the states on free atoms' orbitals, made orthogonal by Löwdin's method, and our own script averages over energy, so counts and shares are approximate.", "A shell's centre is the mean energy of the middle 80% of its filled states, over all its element's atoms, and its marks are the means around their 10% and 90% points. Its count includes its share of the bonds, so a formally empty shell has one too.", "What a shell has below the lowest energy that is counted, as in the 2s bands of N, O and F, is left out, so its count can be short.", "Energies are from the valence-band top, and states are counted down to −12 eV. A shell may have gaps between its marks, so its centre is a mean and needn't be a level. Weight in a distant band can pull a mark far out, and the centre too.", "The shares of the highest filled and the lowest empty state are means over any states that are degenerate with them. Those within 0.3 eV can differ, since a flatter band nearby can outweigh that state.", "The rest of the states lies in shells that aren't named, such as most elements' outer s, or in no orbital, as between the atoms. Most metals' empty p shells aren't projected on, so their neighbours' counts and shares take in part of that weight.", "These states are calculated without spin–orbit coupling, which would split Au 5d.", "The remaining notes are on the crystal's structure and ground state.", "Without a U, the gap in r²SCAN+rVV10 of a compound with moments on an open d shell can be several times too narrow.", "With spin–orbit coupling a gap in r²SCAN+rVV10 is usually too narrow, so it needn't be nearer the real one than the gap without.", "The magnetic orders were compared without spin–orbit coupling, which is strong on Ru, and can change which is lowest.", "r²SCAN+rVV10 can choose the wrong magnetic order, or give one to a crystal that really has none."], "structure": {"cell": {"a": 5.824, "b": 7.724, "c": 4.793, "beta": 94.38}, "sites": [["Au", "2a", 0, 0, 0], ["Ru", "2d", 0, 0.5, 0.5], ["F", "4i", 0.2071, 0, 0.6509], ["F", "8j", 0.1121, 0.3322, 0.7558]], "relaxed_in": "r²SCAN+rVV10", "starting_structure": "a calculated one from the Alexandria database"}, "values": {"filled_shells": {"Au 5d": {"electrons_per_atom": 9.7, "centre_eV": -1.05, "lower_mark_eV": -3.1, "upper_mark_eV": -0.5}, "Ru 4d": {"electrons_per_atom": 5.3, "centre_eV": -5.25, "lower_mark_eV": -7.7, "upper_mark_eV": -1.4}, "F 2p": {"electrons_per_atom": 5.5, "centre_eV": -4.71, "lower_mark_eV": -7.1, "upper_mark_eV": -2.8}}, "shares_within_0.3_eV_of_the_valence_band_top_percent": {"Au 5d": 67, "F 2p": 17, "Ru 4d": 6, "the rest": 10}, "shares_within_0.3_eV_of_the_conduction_band_bottom_percent": {"Ru 4d": 63, "F 2p": 29, "Au 5d": 4, "the rest": 3}, "shares_of_the_highest_filled_state_percent": {"Au 5d": 72, "F 2p": 19, "the rest": 9}, "shares_of_the_lowest_empty_state_percent": {"Ru 4d": 67, "F 2p": 25, "Au 5d": 1, "the rest": 8}}, "ground_state": {"method": "r²SCAN+rVV10", "program": "our DFT code", "energy_above_hull_meV_per_atom": 57, "magnetic_order": "antiferromagnetic"}, "run_times": {"this_property": ["Our DFT code, r²SCAN+rVV10 single point with density of states (16 atoms, 147 k-points, 864-point k-mesh for the density of states, spin-polarised): 43 s on 16 vCPUs (AMD EPYC)."]}}